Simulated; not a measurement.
{"formula": "Mg2SiO4", "space_group": "Fd-3m", "property": "large polarons", "method": {"name": "r²SCAN, by Fröhlich's model and Feynman's solution of it, from the band masses, the Born charges and the vibrations at Γ", "program": "dft", "known_error": "In our tests on six simple semiconductors and halides, the electrons' coupling lay within 20% of the value that follows from measurements in five (listed by Devreese, arXiv:cond-mat/0004497) and was half of it in CuCl (whose measured phonon we took from memory), and holes, edges of d or f bands and compounds of Pb, Bi or Po weren't tested."}, "notes": ["Masses are in electron masses, at the polar phonons' energy from each band edge, and α is the Fröhlich coupling. The model leaves out short-range forces, which can trap a carrier whatever its α.", "Here k is in the reciprocal vectors of the cell that is given.", "The remaining notes are on the crystal's structure and ground state.", "A real form can lie above another if it is made at high pressure or temperature. DFT can also misrank two forms, as r²SCAN puts rutile above anatase, and hcp Co above bcc.", "The gap in r²SCAN is typically 20 to 30% too narrow, by our tests."], "values": {"electron_frohlich_coupling": 1.63, "electron_polaron_binding_meV": 160, "electron_polaron_mass_m_e": 0.56, "hole_frohlich_coupling": null, "hole_polaron_binding_meV": null, "hole_polaron_mass_m_e": null, "mean_longitudinal_polar_phonon_meV": 96}, "structure": {"origin_choice": 2, "cell": {"a": 8.061}, "sites": [["Mg", "16c", 0, 0, 0], ["Si", "8b", 0.375, 0.375, 0.375], ["O", "32e", 0.2558, 0.2558, 0.2558]], "relaxed_in": "r²SCAN", "starting_structure": "a calculated one from the Materials Project"}, "ground_state": {"method": "r²SCAN", "program": "dft", "energy_above_hull_meV_per_atom": 55, "magnetic_order": "none"}, "notes_on_the_results": {"notes": ["ε∞ is 2.90 and ε₀ is 7.54, and 1/ε∞ − 1/ε₀, as a mean over directions, is 0.212. The longitudinal polar modes that screen most lie between 67 and 121 meV.", "Electrons, at Γ: the conductivity mass is 0.42, and α uses ⟨√m⟩² = 0.41. Summed over the polar modes, α is 1.63, and with a mean phonon of 96 meV the length √(ħ/2mω) is 9.9 Å. The polaron is bound by 160 meV, and its mass is 0.56.", "Holes, at a point near k = (0.29, 0.29, 0): the conductivity mass is 4.9, and α uses ⟨√m⟩² = 9.0. Summed over the polar modes, α is 7.66, and with a mean phonon of 96 meV the length √(ħ/2mω) is 2.1 Å. The polaron is bound by 877 meV, and its mass is 140. By direction and band, the masses run from about 3.1 to 19 or more, so one mass stands for them only roughly. The polaron's binding and mass are unsure, since so strongly coupled a carrier may well trap itself and hop, which a large polaron's model doesn't describe. None of these numbers for the holes counts as a value, since in some directions their band turns back short of the energy at which its mass is fitted, so that the fitted masses jump from one direction to the next.", "Each band within 0.12 eV of an edge is calculated out to 0.4 Å⁻¹ from it, and interpolated smoothly between the calculated directions. The conductivity mass is from the carriers' mean squared speed in those bands, by Boltzmann's weights. Their kT is set to two fifths of the phonons' energy, so that a parabolic band's current would be carried at that energy.", "For the coupling and the range of masses, a band is taken as a parabola in each direction, which understates α and the polaron's mass where it flattens further out. Where it doesn't reach the phonons' energy, the parabola is fitted where it comes nearest to that, and is rough. In the coupling, a split-off band counts by its Boltzmann factor at 300 K, or is left out if it's over 0.04 eV away and flat in some direction. A polaron's mass is the conductivity mass times the factor that Feynman's whole solution gives for the ellipsoid that best fits its band.", "The remaining notes are on the crystal's structure and ground state.", "The crystal lies 55 meV per atom above another structure of this formula, a measured one (COD 9014297) in space group Pnma."]}, "run_times": {"this_property": ["r²SCAN DFPT Γ-point phonons, permittivity and Born charges with their ground state (14 atoms, 4×4×4 k-mesh, 4×4×4 k-mesh for the field's response in a reduced basis): 4.7 min on 4 vCPUs (AMD EPYC).", "r²SCAN single point with band energies, 3 runs (14 atoms, 4×4×4 k-mesh): from 4 s (bands at 1 k-point) to 13 s (bands at 99 k-points) on 4 vCPUs (AMD EPYC), summing to 26 s.", "Together these used 20 vCPU-minutes."]}}